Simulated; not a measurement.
{"formula": "C26H14Cl2N2O4", "space_group": "P-1", "property": "relaxed structure and formation energy", "method": {"name": "r²SCAN+rVV10", "program": "dft", "known_error": "On molecular and organic crystals with hydrogen in our tests, none with a Hubbard U, it put 14 formation energies 0.1 eV per atom below their measured enthalpies, and made volumes 5% too small, on average. Its competing phases and elements may have used any of our builds. Put on one zero, their energies agreed within 0.13 meV per atom in nine of ten, but about one magnetic run in fifty ended in another state."}, "notes": ["DFT took every step of the relaxation. No distortion of lower symmetry was looked for, except any that an order of spins or orbitals brings, so the crystal may be unstable against one.", "The hull is built from a list of measured and predicted phases of these elements, in the same method. Most of those were relaxed by a learned potential and then loosely by DFT, which in a few left the potential's cell as it was.", "The formation energy leaves out zero-point energy, which matters with so much hydrogen, and in our tests those of compounds rich in N–H bonds lay 0.06 to 0.19 eV per atom below their measured enthalpies.", "The cohesive energy is relative to free atoms, and not to free molecules.", "An organic compound can lie far above the hull and still keep, since its bonds change only over high barriers.", "The groups are judged by their atoms' distances, and leave out bonds to metals.", "A label such as C1 counts that element's sites, in the structure's order.", "The formation energy is relative to graphite, H₂ molecules, O₂ molecules, N₂ molecules and Cl₂ molecules.", "Our list of phases has no other structure of this formula, so none was compared."], "caution": "Some of these results are doubtful; see the notes after them.", "values": {"formation_energy_eV_per_atom": -0.047, "energy_above_hull_meV_per_atom": 372, "cohesive_energy_eV_per_atom": 5.4, "band_gap_eV": 1.06, "gap_is_direct": false, "least_direct_gap_eV": 1.13, "density_g_per_cm3": 1.61, "volume_Å3_per_atom": 10.5, "magnetic_order": "none", "covalent_groups_of_non_metals_per_formula_unit": {"C6Cl2O4": 1, "C20H14N2": 1}, "dimensions_of_bonding": 0, "is_polar": false, "nearest_neighbours_Å": {"H–N": 1.06, "C–H": 1.08, "C–C": 1.21, "C–O": 1.24, "C–Cl": 1.73}, "neighbours": {"C1 and C3": "1 O at 1.24 to 1.25 Å and 2 C at 1.40 to 1.54 Å", "C2": "2 C at 1.40 and 1.41 Å (124° apart) and 1 Cl at 1.73 Å", "C4 and C7": "1 H at 1.08 Å, 1 N at 1.34 Å and 1 C at 1.37 Å (N–C–C 121°)", "C5, C8, C10 and C12": "1 H at 1.08 Å and 2 C at 1.37 to 1.41 Å (C–C–C 119 to 121°)", "C6 and C13": "3 C at 1.41 Å", "C9 and C11": "2 C (1 at 1.21 and 1 at 1.41 Å) (179° apart)", "H1, H2, H4, H5, H6 and H7": "1 C at 1.08 Å", "H3": "1 N at 1.06 Å, facing 1 O at 1.66 Å (N–H···O 151°)", "O1 and O2": "1 C at 1.24 to 1.25 Å", "N": "1 H at 1.06 Å and 2 C at 1.34 Å (C–N–C 122°)", "Cl": "1 C at 1.73 Å"}, "lowest_mixture_of_other_formulas": [{"formula": "C", "share_of_atoms": 0.531}, {"formula": "NH4Cl", "space_group": "P-43m", "share_of_atoms": 0.25, "formation_energy_eV_per_atom": -0.706, "structure_is_from": "the Materials Project"}, {"formula": "H2O", "space_group": "R-3", "share_of_atoms": 0.188, "formation_energy_eV_per_atom": -1.067, "structure_is_from": "the Materials Project"}, {"formula": "CO2", "space_group": "Pa-3", "share_of_atoms": 0.031, "formation_energy_eV_per_atom": -1.384, "structure_is_from": "the Materials Project"}], "energy_above_that_mixture_meV_per_atom": 372}, "measured": ["The calculation began from the structure of COD 2200167 (Akhtaruzzaman et al., Acta Crystallographica E, 2001, doi:10.1107/S1600536801004731).", "Measured: volume 11.18 Å³/atom (296 K, diffraction)."], "structure": {"cell": {"a": 6.956, "b": 8.623, "c": 8.666, "alpha": 98.02, "beta": 99.34, "gamma": 95.45}, "sites": [["C", "2i", 0.0038, 0.3819, 0.3623], ["C", "2i", 0.0932, 0.3605, 0.5148], ["C", "2i", 0.0996, 0.4691, 0.652], ["C", "2i", 0.1369, 0.7816, 0.1074], ["C", "2i", 0.1805, 0.8462, 0.265], ["C", "2i", 0.2984, 0.7703, 0.3717], ["C", "2i", 0.3223, 0.5741, 0.1525], ["C", "2i", 0.3545, 0.0669, 0.9089], ["C", "2i", 0.3462, 0.8318, 0.5342], ["C", "2i", 0.3707, 0.6314, 0.3114], ["C", "2i", 0.3894, 0.8837, 0.6745], ["C", "2i", 0.4095, 0.1227, 0.0689], ["C", "2i", 0.4437, 0.9425, 0.8375], ["H", "2i", 0.0478, 0.832, 0.0177], ["H", "2i", 0.1249, 0.9546, 0.3057], ["H", "2i", 0.173, 0.5979, 0.9339], ["H", "2i", 0.2443, 0.1193, 0.8366], ["H", "2i", 0.3361, 0.2144, 0.1256], ["H", "2i", 0.3736, 0.4692, 0.0976], ["H", "2i", 0.4653, 0.5711, 0.3883], ["O", "2i", 0.0016, 0.2903, 0.2382], ["O", "2i", 0.1813, 0.4534, 0.7879], ["N", "2i", 0.2075, 0.6488, 0.0549], ["Cl", "2i", 0.1921, 0.1857, 0.5335]], "relaxed_in": "r²SCAN+rVV10", "before_relaxation": {"source": "a measured one from the Crystallography Open Database", "space_group": "P-1", "cell": {"a": 7.628, "b": 8.402, "c": 8.629, "alpha": 97.17, "beta": 99.67, "gamma": 95.73}, "sites": [["C", "2i", 0.0021, 0.3856, 0.3607], ["C", "2i", 0.0961, 0.362, 0.5109], ["C", "2i", 0.1024, 0.471, 0.6484], ["C", "2i", 0.1395, 0.7608, 0.1149], ["C", "2i", 0.1842, 0.8236, 0.2743], ["C", "2i", 0.3064, 0.7549, 0.3723], ["C", "2i", 0.3313, 0.569, 0.1468], ["C", "2i", 0.3538, 0.0481, 0.9087], ["C", "2i", 0.3564, 0.8164, 0.5379], ["C", "2i", 0.3819, 0.625, 0.307], ["C", "2i", 0.3978, 0.87, 0.6751], ["C", "2i", 0.4031, 0.1107, 0.0683], ["C", "2i", 0.449, 0.9367, 0.8403], ["H", "2i", 0.065, 0.803, 0.064], ["H", "2i", 0.128, 0.907, 0.307], ["H", "2i", 0.181, 0.588, 0.935], ["H", "2i", 0.244, 0.083, 0.857], ["H", "2i", 0.33, 0.191, 0.104], ["H", "2i", 0.391, 0.475, 0.107], ["H", "2i", 0.469, 0.561, 0.369], ["O", "2i", 0, 0.2946, 0.2345], ["O", "2i", 0.1897, 0.4558, 0.7831], ["N", "2i", 0.2126, 0.6379, 0.0556], ["Cl", "2i", 0.2022, 0.1913, 0.5227]]}}, "notes_on_the_results": {"notes": ["Its volume ends 6% smaller and its cell's a ends 9% shorter than in the measured structure from which it began. The calculation leaves out thermal and zero-point expansion.", "The strongest bonds, judged by their lengths, form separate C₂₀H₁₄N₂ and C₆O₄Cl₂ groups, and the shortest contact between those is H–O at 1.66 Å. Between atoms other than H it is O–N at 2.64 Å.", "Started from a learned potential's guess instead, DFT ends with 40 of the 48 atoms over 0.15 Å from the places that are given, by up to 0.78 Å for H, in a cell that is strained by up to 12%. That is 12 meV higher for all 48 atoms together, though on another k-mesh.", "No moments survive from a start with parallel spins.", "The band gap is indirect, from the zone-boundary point k = (0.5, −0.5, 0) to the zone-boundary point k = (0.5, 0, 0). The least direct gap lies at a point near k = (0.38, 0.45, −0.12). Here k is in the reciprocal axes of the conventional cell.", "In our tests on crystals of molecules, so narrow a gap in r²SCAN+rVV10 was typically 25 to 40% narrower than HSE06's, which may itself be too narrow."]}, "run_times": {"relaxation_and_ground_state": ["The learned potential PET-MAD, first guess at the structure, which DFT may not use (48 atoms): 70 s on 4 vCPUs (AMD EPYC).", "r²SCAN+rVV10 single point, 2 runs (48 atoms, 3×3×3 k-mesh, spin-polarised): 13 to 14 s each on 16 vCPUs (AMD EPYC).", "r²SCAN+rVV10 relaxation, 7 runs (48 atoms): from 13 s (48 k-points, 2 steps) to 39 s (3×3×3 k-mesh, 16 steps) on 16 vCPUs (AMD EPYC), summing to 2.7 min.", "r²SCAN+rVV10 single point with band energies, 3 runs (48 atoms, 24 k-points): from 9 s (bands at 15 k-points) to 28 s (bands at 108 k-points) on 16 vCPUs (AMD EPYC), summing to 55 s.", "Together these used 70 vCPU-minutes."]}}